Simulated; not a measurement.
{"formula": "Eu(SH)I", "space_group": "P6_3mc", "property": "Bader charges", "method": {"name": "r²SCAN+rVV10, with Bader's analysis of the density", "program": "our DFT code", "known_error": "In our tests on over 100 crystals, our DFT code's and VASP's mean charges of an element differed by 0.01 e in the median, and by about 0.3 e at most, in perchlorates, where our DFT code's match a calculation with all the electrons."}, "notes": ["A Bader charge is not an oxidation state: in a salt it's usually smaller, and in an alloy it also counts how the atoms share the space.", "Our own script averages the atoms' charges, and gives any maximum of the density on a bond between two like atoms of a non-metal or metalloid to those atoms.", "The values leave out spin–orbit coupling.", "The remaining notes are on the crystal's structure and ground state.", "r²SCAN can make the volume of a compound of divalent Eu 5% too small.", "r²SCAN puts europium's filled 4f states too high, so the real gap may be much wider than r²SCAN's.", "With spin–orbit coupling a gap in r²SCAN+rVV10 is usually too narrow, so it needn't be nearer the real one than the gap without.", "r²SCAN+rVV10 can choose the wrong magnetic order, or give one to a crystal that really has none."], "structure": {"cell": {"a": 4.808, "c": 11.178}, "sites": [["Eu", "2b", "1/3", "2/3", 0], ["H", "2a", 0, 0, 0.1936], ["S", "2a", 0, 0, 0.0735], ["I", "2b", "1/3", "2/3", 0.3212]], "relaxed_in": "r²SCAN+rVV10", "starting_structure": "a calculated one, made by putting other elements into a structure from the Materials Project or the Crystallography Open Database and relaxing it with the learned potential PET-OMat"}, "values": {"mean_charges_e": {"Eu": 1.51, "H": -0.01, "S": -0.76, "I": -0.75}, "mean_basin_volumes_Å3": {"Eu": 22.1, "H": 6.2, "S": 32.0, "I": 50.8}}, "ground_state": {"method": "r²SCAN+rVV10", "program": "our DFT code", "energy_above_hull_meV_per_atom": 31, "magnetic_order": "ferromagnetic"}, "run_times": {"this_property": ["Our DFT code, r²SCAN+rVV10 single point with Bader charges (8 atoms, 256 k-points, spin-polarised): 2.0 min on 4 vCPUs (Intel Xeon)."]}}